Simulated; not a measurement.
{"formula": "Sr2AuAl", "space_group": "P2_1/m", "property": "Bader charges", "method": {"name": "r²SCAN, with Bader's analysis of the density", "program": "our DFT code", "known_error": "In our tests on over 100 crystals, our DFT code's and VASP's mean charges of an element differed by 0.01 e in the median, and by about 0.3 e at most, in perchlorates, where our DFT code's match a calculation with all the electrons."}, "notes": ["A Bader charge is not an oxidation state: in a salt it's usually smaller, and in an alloy it also counts how the atoms share the space.", "Our own script averages the atoms' charges, and gives any maximum of the density on a bond between two like atoms of a non-metal or metalloid to those atoms.", "Electrons between the atoms, as in an electride, count as an atom's unless the density has a maximum there.", "The values leave out spin–orbit coupling."], "values": {"mean_charges_e": {"Sr": 1.3, "Au": -2.31, "Al": -0.28}, "mean_basin_volumes_Å3": {"Sr": 23.5, "Au": 45.8, "Al": 33.8}}, "structure": {"cell": {"a": 6.151, "b": 4.514, "c": 9.345, "beta": 102.56}, "sites": [["Sr", "2e", 0.2124, 0.25, 0.4268], ["Sr", "2e", 0.7225, 0.25, 0.9268], ["Au", "2e", 0.1673, 0.25, 0.7772], ["Al", "2e", 0.6716, 0.25, 0.2736]], "relaxed_in": "r²SCAN", "starting_structure": "a calculated one from the Alexandria database"}, "ground_state": {"method": "r²SCAN", "program": "our DFT code", "energy_above_hull_meV_per_atom": 40, "magnetic_order": "none"}, "run_times": {"this_property": ["Our DFT code, r²SCAN single point with Bader charges (8 atoms, 336 k-points): 12 s on 16 vCPUs (AMD EPYC)."]}}